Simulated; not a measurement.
{"formula": "CsAuBr2Cl6", "space_group": "P1", "property": "orbital make-up of the electronic states", "method": {"name": "r²SCAN+rVV10, with Löwdin's projections of the states", "program": "our DFT code", "known_error": "In our tests on 61 crystals, our DFT code and VASP agreed within 0.05 eV on a centre and 1 point on a share nine times in ten, but another choice of orbitals often changes a share by 10 to 60% of itself, and typically moves a centre by 0.1 eV, or by 0.3 for an early metal's d and 0.7 for a metal's p."}, "notes": ["Our DFT code projects the states on free atoms' orbitals, made orthogonal by Löwdin's method, and our own script averages over energy, so counts and shares are approximate.", "A shell's centre is the mean energy of the middle 80% of its filled states, over all its element's atoms, and its marks are the means around their 10% and 90% points. Its count includes its share of the bonds, so a formally empty shell has one too.", "Energies are from the valence-band top, and states are counted down to −12 eV, or −17 for Cs 5p, Br 4p and Cl 3p. A shell may have gaps between its marks, so its centre is a mean and needn't be a level. Weight in a distant band can pull a mark far out, and the centre too.", "The shares of the highest filled and the lowest empty state are means over any states that are degenerate with them. Those within 0.3 eV can differ, since a flatter band nearby can outweigh that state.", "The rest of the states lies in shells that aren't named, such as most elements' outer s, or in no orbital, as between the atoms. Most metals' empty p shells aren't projected on, so their neighbours' counts and shares take in part of that weight.", "The empty d shell of Cs isn't projected on, so the other atoms' shares take in part of that weight.", "These states are calculated without spin–orbit coupling, which would split Au 5d, Br 4p and Cs 5p.", "The remaining notes are on the crystal's structure and ground state.", "In our tests on compounds of Rh, Ir, Pd, Pt or Au with oxygen or a halogen, the gap in r²SCAN+rVV10 was typically 30 to 50% narrower than HSE06's, which may itself be too wide."], "caution": "The crystal's structure or ground state is in some doubt; see the notes after the results.", "structure": {"cell": {"a": 7.313, "b": 7.45, "c": 7.222, "alpha": 64.86, "beta": 60.95, "gamma": 83.02}, "sites": [["Cs", "1a", 0, 0, 0], ["Au", "1a", 0.6429, 0.2509, 0.4864], ["Br", "1a", 0.4154, 0.7807, 0.2041], ["Br", "1a", 0.8846, 0.5252, 0.7441], ["Cl", "1a", 0.3662, 0.3816, 0.4188], ["Cl", "1a", 0.4375, 0.1138, 0.0397], ["Cl", "1a", 0.5359, 0.9546, 0.527], ["Cl", "1a", 0.7141, 0.5455, 0.4868], ["Cl", "1a", 1.059, 0.5264, -0.0729], ["Cl", "1a", 0.9337, 0.1192, 0.5129]], "relaxed_in": "r²SCAN+rVV10", "starting_structure": "a calculated one from the Alexandria database"}, "values": {"filled_shells": {"Cs 5p": {"electrons_per_atom": 6.0, "centre_eV": -6.56, "lower_mark_eV": -6.6, "upper_mark_eV": -6.2}, "Au 5d": {"electrons_per_atom": 9.0, "centre_eV": -3.9, "lower_mark_eV": -5.7, "upper_mark_eV": -1.1}, "Br 4p": {"electrons_per_atom": 4.9, "centre_eV": -1.9, "lower_mark_eV": -5.2, "upper_mark_eV": -0.2}, "Cl 3p": {"electrons_per_atom": 5.3, "centre_eV": -2.08, "lower_mark_eV": -5.0, "upper_mark_eV": -0.5}}, "shares_within_0.3_eV_of_the_valence_band_top_percent": {"Br 4p": 49, "Cl 3p": 47, "Au 5d": 3, "the rest": 1}, "shares_within_0.3_eV_of_the_conduction_band_bottom_percent": {"Cl 3p": 62, "Au 5d": 29, "Br 4p": 4, "the rest": 5}, "shares_of_the_highest_filled_state_percent": {"Br 4p": 53, "Cl 3p": 45, "Au 5d": 2}, "shares_of_the_lowest_empty_state_percent": {"Cl 3p": 60, "Au 5d": 31, "Br 4p": 4, "the rest": 5}}, "ground_state": {"method": "r²SCAN+rVV10", "program": "our DFT code", "energy_above_hull_meV_per_atom": 33, "magnetic_order": "none"}, "notes_on_the_results": {"notes": ["The highest energy at which Cs 5p holds most of the states is −6.44 eV, and the next band begins 0.40 eV above that.", "The remaining notes are on the crystal's structure and ground state.", "The crystal's relaxation moved far from the starting structure."]}, "run_times": {"this_property": ["Our DFT code, r²SCAN+rVV10 single point with density of states (10 atoms, 80 k-points, 810-point k-mesh for the density of states): 1.7 min on 16 vCPUs (Intel Xeon)."]}}